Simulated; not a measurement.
{"formula": "CaAu2Zn3", "space_group": "P6/mmm", "property": "optical response and colour of a metal", "method": {"name": "r²SCAN", "program": "dft", "known_error": "In our tests on 21 metals, its reflectance near 633 nm missed the measured one by 4 percentage points in the median, but by 19 to 28 in copper, TiN and AuAl₂, and in an earlier test by 38 in VN."}, "notes": ["The spectrum is that of independent particles, without local fields or spin–orbit coupling. The free electrons' damping isn't calculated, but taken as 0.1 eV. The transitions between bands are smeared by 0.1 eV, and their lifetimes, which would smooth peaks and dips, are left out.", "A reflectance is a flat surface's at normal incidence, and the colour is that of its mirror reflection in daylight. They and ε are means over polarisations. The film is free-standing and has that mean ε, and the sunlight is AM1.5G. The sphere is far smaller than the wavelength, and a value for a range is a mean over photon energy.", "r²SCAN puts the filled d bands of Au too high, so any transitions from them begin too low, in a true metal by some tenths of an eV.", "The lowest plasmon is taken as the first energy at which ε₁ rises through zero with an ε₂ under 2, or under 5 if that zero is sharp. The strongest peak of energy loss can lie far higher. Over 8 eV ε₁ often grazes zero, so the plasmon can be many eV wide, and another zero could have counted. Its energy hasn't been tested against measurement."], "structure": {"cell": {"a": 5.402, "c": 4.348}, "sites": [["Ca", "1a", 0, 0, 0], ["Au", "2c", "1/3", "2/3", 0], ["Zn", "3g", 0.5, 0, 0.5]], "relaxed_in": "r²SCAN", "starting_structure": "a calculated one from the Alexandria database"}, "values": {"unscreened_plasma_energy_of_free_electrons_eV": 6.68, "least_unscreened_plasma_energy_over_polarisations_eV": 5.82, "polarisation_of_plasmon_and_onset": "along c", "lowest_plasmon_eV": 8.29, "interband_onset_eV": null, "reflectance_percent": {"450 nm": 58, "550 nm": 68, "633 nm": 78, "650 nm": 79}, "permittivity_at_633_nm": {"ε1": -14, "ε2": 8.6}, "interband_ε2": {"0.5 eV": 76, "0.75 eV": 51, "1 eV": 33, "1.25 eV": 17, "1.5 eV": 14, "2 eV": 7.8, "3 eV": 6.4, "5 eV": 6.0}, "plasmonic_quality_−ε1/ε2_at_633_nm": 1.6, "colour_CIELAB": {"L*": 87, "a*": 1, "b*": 10, "C*": 10}, "sunlight_absorbed_by_an_opaque_piece_percent": 24, "daylight_through_a_10_nm_film_percent": 39, "width_of_hyperbolic_range_eV": 0.0, "absorption_of_a_small_sphere_in_water_um2_per_um3": {"400 to 700 nm": 28, "700 to 1350 nm": 2.7}, "mean_interband_ε2_from_800_to_2500_nm": 35}, "ground_state": {"method": "r²SCAN", "program": "dft", "energy_above_hull_meV_per_atom": 5, "magnetic_order": "none"}, "notes_on_the_results": {"notes": ["The free electrons' plasma energy is 6.68 eV (5.8 across c and 8.1 along c). The plasmon is given for light polarised along c, where the crystal conducts best. With the transitions between bands, the lowest plasmon lies at 8.29 eV, where that polarisation's ε₁ rises through zero and ε₂, with the free electrons' part, is 1.6.", "Up to 8 eV, the mean ε₂ of the transitions between bands has a local peak of 6.2 at 4.7 eV. For light polarised along c, the ε₂ of the transitions between bands is already over 1 at 0.3 eV, the lowest energy that is looked at, so no onset is given. A clear window, in which it stays under 1 just above the plasmon, is looked for only where the plasmon lies under 5 eV.", "At 633 nm, by axis, ε is −13 + 10i across c and −15 + 5.6i along c. Depending on the polarisation, it reflects 74% across c and 85% along c, a contrast of 11 points.", "Between 0.5 and 5 eV, a small sphere of it in water absorbs with its most prominent peak at 3.86 eV, where its cross-section for each volume is 75 μm² per μm³ and ε is −3.1 + 3.5i for the polarisation that absorbs most. The sphere's plasmon needs ε₁ near −3.5 and a small ε₂.", "From 3.99 eV to 4.29 eV, ε₁ is negative for one polarisation and positive for another. But to count as hyperbolic it has to be larger in size than ε₂ in both, and no such range is 0.05 eV wide. Within that stretch it comes nearest at 4.16 eV, where ε is 0.15 + 5.9i across c and −0.72 + 4.1i along c."]}, "run_times": {"this_property": ["r²SCAN single point with independent-particle optics (6 atoms, 640 k-points, 38 empty bands, k·p interpolation between the k-points): 6.5 min on 4 vCPUs (AMD EPYC)."]}}